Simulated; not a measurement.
{"material": "amorphous Ti₀.₉Ga₀.₁O₁.₉₅ on 4H-SiC", "family": "amorphous insulators on GaN and silicon carbide", "design": {"channel": "4H-SiC", "host": "Ti", "guest": "Ga", "share": 0.1, "nitrogen": 0}, "what": "one periodic stack of partly crystallised Ti₀.₉Ga₀.₁O₁.₉₅ and 4H-SiC(0001), with two interfaces", "formula": "Ga4Ti31C120H24O80Si120", "method": "Quenched from the melt with the learned potential PET-MAD, and partly relaxed in r²SCAN with the channel's inner planes held. The barriers use this stack's line-up, HSE06 edges for the channel, and dielectric-dependent PBE0 edges for the vibrating glass. The channel is two mirrored halves, whose backs are capped with hydrogen and face each other across a gap.", "check_against_measurements": {"summary": "Barriers for holes were compared with 18 photoemission values from three groups, mostly of simple oxides on GaN. A change of insulator within one group's values was 0.63 eV off, against 1.03 eV for predicting no change, but among the metal oxides alone it was hardly better than predicting no change. Barriers for electrons failed the same check (1.6 eV off, no better than no change), and oxynitrides, the interface's own dipole and the other properties are unchecked.", "properties": {"barrier for holes": {"bar": "missed, with an error in a change of 0.63 eV, where 0.5 was allowed and predicting no change gives 1.03", "least_change_taken_as_resolved": "0.65 eV"}}, "failed": {"barrier for electrons": "an error in a change of 1.63 eV, against a bar of 0.50 and 1.60 for predicting no change"}}, "known_limit": "Against 12 measured cases on GaN and SiC, ten of this method's conduction edges were within about 0.8 eV, as often high as low. MgO's was about 3 eV too low, and that of an oxide of Al and Ti 1.5 eV too high. So a change in the barrier for electrons between insulators was no better than predicting none.", "caveats": ["By our own rule, a cell is partly crystallised if its cations' strongest Bragg peak is over half a perfect crystal's. Glassy ones have 0.15 to 0.4 of it, and some lie between.", "The hybrid's gaps of these glasses can miss those of real films by about 2 eV either way. Silica's is 9.9 eV against a measured 8.9 (Afanas'ev and Stesmans, 2000), and MgO's barriers on GaN are 2.3 eV for holes and 0.1 for electrons, against a measured 1.2 and 2.8 (Supardan and colleagues, 2019)."], "quench_ps": 13.8, "partly_crystallised": true, "strongest_bragg_peak_of_the_cations": 0.706, "barriers_ev": {"electrons": -0.4, "holes": 2.035}, "r2scan_gap_at_one_k_point_ev": 1.593, "largest_force_left_ev_angstrom": 0.101, "structure_from_learned_potential": {"lattice_angstrom": [[9.228, 5.328, 0.0], [-9.228, 5.328, 0.0], [0.0, 0.0, 45.049]], "sites_fractional": [["Si", 0.9943, 0.4996, 0.608], ["Si", 0.162, 0.831, 0.6086], ["Si", 0.9976, 0.0007, 0.607], ["Si", 0.1605, 0.3297, 0.6081], ["Si", 0.3299, 0.6653, 0.6074], ["Si", 0.3289, 0.1692, 0.6096], ["Si", 0.4938, 0.4965, 0.6094], ["Si", 0.6662, 0.8309, 0.6091], ["Si", 0.4918, 0.9959, 0.6088], ["Si", 0.664, 0.3318, 0.6084], ["Si", 0.8311, 0.6662, 0.6082], ["Si", 0.8287, 0.167, 0.6087], ["C", 0.1625, 0.6652, 0.5941], ["C", 0.3276, 0.0001, 0.5952], ["C", 0.1632, 0.166, 0.5938], ["C", 0.3284, 0.4973, 0.5947], ["C", 0.4994, 0.8323, 0.5948], ["C", 0.4976, 0.3325, 0.595], ["C", 0.6626, 0.6634, 0.5951], ["C", 0.8299, 0.0004, 0.5946], ["C", 0.6612, 0.1632, 0.595], ["C", 0.8292, 0.4995, 0.594], ["C", 0.9975, 0.8333, 0.5943], ["C", 0.9957, 0.333, 0.5946], ["Si", 0.1658, 0.6664, 0.5524], ["Si", 0.3321, 0.0002, 0.5529], ["Si", 0.1663, 0.1665, 0.5523], ["Si", 0.3325, 0.4994, 0.5526], ["Si", 0.5004, 0.8334, 0.5527], ["Si", 0.4997, 0.3332, 0.5529], ["Si", 0.6656, 0.6657, 0.5529], ["Si", 0.8325, 0.0002, 0.5525], ["Si", 0.6655, 0.1657, 0.5528], ["Si", 0.8324, 0.5, 0.5523], ["Si", 0.9999, 0.8334, 0.5524], ["Si", 0.9993, 0.3333, 0.5525], ["C", 0.1667, 0.5, 0.5386], ["C", 0.3333, 0.8333, 0.5386], ["C", 0.1667, 1.0, 0.5386], ["C", 0.3333, 0.3333, 0.5386], ["C", 0.5, 0.6667, 0.5386], ["C", 0.5, 0.1667, 0.5386], ["C", 0.6667, 0.5, 0.5386], ["C", 0.8333, 0.8333, 0.5386], ["C", 0.6667, 1.0, 0.5386], ["C", 0.8333, 0.3333, 0.5386], ["C", 0.0, 0.6667, 0.5386], ["C", 0.0, 0.1667, 0.5386], ["Si", 0.1667, 0.5, 0.4965], ["Si", 0.3333, 0.8333, 0.4965], ["Si", 0.1667, 1.0, 0.4965], ["Si", 0.3333, 0.3333, 0.4965], ["Si", 0.5, 0.6667, 0.4965], ["Si", 0.5, 0.1667, 0.4965], ["Si", 0.6667, 0.5, 0.4965], ["Si", 0.8333, 0.8333, 0.4965], ["Si", 0.6667, 1.0, 0.4965], ["Si", 0.8333, 0.3333, 0.4965], ["Si", 0.0, 0.6667, 0.4965], ["Si", 0.0, 0.1667, 0.4965], ["C", 0.1667, 0.6667, 0.4825], ["C", 0.3333, 0.0, 0.4825], ["C", 0.1667, 0.1667, 0.4825], ["C", 0.3333, 0.5, 0.4825], ["C", 0.5, 0.8333, 0.4825], ["C", 0.5, 0.3333, 0.4825], ["C", 0.6667, 0.6667, 0.4825], ["C", 0.8333, 0.0, 0.4825], ["C", 0.6667, 0.1667, 0.4825], ["C", 0.8333, 0.5, 0.4825], ["C", 0.0, 0.8333, 0.4825], ["C", 0.0, 0.3333, 0.4825], ["Si", 0.1667, 0.6667, 0.4406], ["Si", 0.3333, 0.0, 0.4406], ["Si", 0.1667, 0.1667, 0.4406], ["Si", 0.3333, 0.5, 0.4406], ["Si", 0.5, 0.8333, 0.4406], ["Si", 0.5, 0.3333, 0.4406], ["Si", 0.6667, 0.6667, 0.4406], ["Si", 0.8333, 0.0, 0.4406], ["Si", 0.6667, 0.1667, 0.4406], ["Si", 0.8333, 0.5, 0.4406], ["Si", 0.0, 0.8333, 0.4406], ["Si", 0.0, 0.3333, 0.4406], ["C", 1.0, 0.5, 0.4268], ["C", 0.1667, 0.8333, 0.4268], ["C", 0.0, 0.0, 0.4268], ["C", 0.1667, 0.3333, 0.4268], ["C", 0.3333, 0.6667, 0.4268], ["C", 0.3333, 0.1667, 0.4268], ["C", 0.5, 0.5, 0.4268], ["C", 0.6667, 0.8333, 0.4268], ["C", 0.5, 1.0, 0.4268], ["C", 0.6667, 0.3333, 0.4268], ["C", 0.8333, 0.6667, 0.4268], ["C", 0.8333, 0.1667, 0.4268], ["Si", 1.0, 0.5, 0.3848], ["Si", 0.1667, 0.8333, 0.3848], ["Si", 0.0, 0.0, 0.3848], ["Si", 0.1667, 0.3333, 0.3848], ["Si", 0.3333, 0.6667, 0.3848], ["Si", 0.3333, 0.1667, 0.3848], ["Si", 0.5, 0.5, 0.3848], ["Si", 0.6667, 0.8333, 0.3848], ["Si", 0.5, 1.0, 0.3848], ["Si", 0.6667, 0.3333, 0.3848], ["Si", 0.8333, 0.6667, 0.3848], ["Si", 0.8333, 0.1667, 0.3848], ["C", 0.1667, 0.6667, 0.3708], ["C", 0.3333, 0.0, 0.3708], ["C", 0.1667, 0.1667, 0.3708], ["C", 0.3333, 0.5, 0.3708], ["C", 0.5, 0.8333, 0.3708], ["C", 0.5, 0.3333, 0.3708], ["C", 0.6667, 0.6667, 0.3708], ["C", 0.8333, 0.0, 0.3708], ["C", 0.6667, 0.1667, 0.3708], ["C", 0.8333, 0.5, 0.3708], ["C", 0.0, 0.8333, 0.3708], ["C", 0.0, 0.3333, 0.3708], ["H", 0.1667, 0.6667, 0.347], ["H", 0.3333, 0.0, 0.347], ["H", 0.1667, 0.1667, 0.347], ["H", 0.3333, 0.5, 0.347], ["H", 0.5, 0.8333, 0.347], ["H", 0.5, 0.3333, 0.347], ["H", 0.6667, 0.6667, 0.347], ["H", 0.8333, 0.0, 0.347], ["H", 0.6667, 0.1667, 0.347], ["H", 0.8333, 0.5, 0.347], ["H", 0.0, 0.8333, 0.347], ["H", 0.0, 0.3333, 0.347], ["Si", 0.0058, 0.5031, 0.9997], ["Si", 0.1712, 0.8369, 0.9991], ["Si", 0.0035, 0.0002, 0.9992], ["Si", 0.1695, 0.3373, 0.9997], ["Si", 0.3349, 0.6717, 0.9999], ["Si", 0.3367, 0.1689, 0.0001], ["Si", 0.5013, 0.5021, 0.999], ["Si", 0.6699, 0.8398, 0.9997], ["Si", 0.5033, 0.0045, 0.0001], ["Si", 0.6659, 0.3332, 0.9998], ["Si", 0.8311, 0.6652, 0.9986], ["Si", 0.8363, 0.1692, 0.0001], ["C", 0.1693, 0.6709, 0.0143], ["C", 0.3364, 0.003, 0.0142], ["C", 0.1693, 0.1692, 0.0134], ["C", 0.3361, 0.5043, 0.0134], ["C", 0.5016, 0.8371, 0.0139], ["C", 0.5011, 0.3361, 0.0141], ["C", 0.667, 0.6695, 0.0131], ["C", 0.8382, 0.0029, 0.0139], ["C", 0.6688, 0.1689, 0.0141], ["C", 0.8348, 0.5002, 0.0128], ["C", 0.0006, 0.8316, 0.0129], ["C", 0.0026, 0.3351, 0.0139], ["Si", 0.1671, 0.6677, 0.0558], ["Si", 0.3339, 0.0004, 0.0558], ["Si", 0.167, 0.1671, 0.0555], ["Si", 0.334, 0.5009, 0.0555], ["Si", 0.5001, 0.8339, 0.0557], ["Si", 0.5001, 0.3338, 0.0558], ["Si", 0.6666, 0.6671, 0.0553], ["Si", 0.8344, 0.0004, 0.0557], ["Si", 0.6668, 0.167, 0.0558], ["Si", 0.8336, 0.5001, 0.0552], ["Si", 0.9999, 0.8326, 0.0552], ["Si", 0.0005, 0.3335, 0.0557], ["C", 0.1667, 0.5, 0.0697], ["C", 0.3333, 0.8333, 0.0697], ["C", 0.1667, 1.0, 0.0697], ["C", 0.3333, 0.3333, 0.0697], ["C", 0.5, 0.6667, 0.0697], ["C", 0.5, 0.1667, 0.0697], ["C", 0.6667, 0.5, 0.0697], ["C", 0.8333, 0.8333, 0.0697], ["C", 0.6667, 1.0, 0.0697], ["C", 0.8333, 0.3333, 0.0697], ["C", 0.0, 0.6667, 0.0697], ["C", 0.0, 0.1667, 0.0697], ["Si", 0.1667, 0.5, 0.1118], ["Si", 0.3333, 0.8333, 0.1118], ["Si", 0.1667, 1.0, 0.1118], ["Si", 0.3333, 0.3333, 0.1118], ["Si", 0.5, 0.6667, 0.1118], ["Si", 0.5, 0.1667, 0.1118], ["Si", 0.6667, 0.5, 0.1118], ["Si", 0.8333, 0.8333, 0.1118], ["Si", 0.6667, 1.0, 0.1118], ["Si", 0.8333, 0.3333, 0.1118], ["Si", 0.0, 0.6667, 0.1118], ["Si", 0.0, 0.1667, 0.1118], ["C", 0.1667, 0.6667, 0.1258], ["C", 0.3333, 0.0, 0.1258], ["C", 0.1667, 0.1667, 0.1258], ["C", 0.3333, 0.5, 0.1258], ["C", 0.5, 0.8333, 0.1258], ["C", 0.5, 0.3333, 0.1258], ["C", 0.6667, 0.6667, 0.1258], ["C", 0.8333, 0.0, 0.1258], ["C", 0.6667, 0.1667, 0.1258], ["C", 0.8333, 0.5, 0.1258], ["C", 0.0, 0.8333, 0.1258], ["C", 0.0, 0.3333, 0.1258], ["Si", 0.1667, 0.6667, 0.1677], ["Si", 0.3333, 0.0, 0.1677], ["Si", 0.1667, 0.1667, 0.1677], ["Si", 0.3333, 0.5, 0.1677], ["Si", 0.5, 0.8333, 0.1677], ["Si", 0.5, 0.3333, 0.1677], ["Si", 0.6667, 0.6667, 0.1677], ["Si", 0.8333, 0.0, 0.1677], ["Si", 0.6667, 0.1667, 0.1677], ["Si", 0.8333, 0.5, 0.1677], ["Si", 0.0, 0.8333, 0.1677], ["Si", 0.0, 0.3333, 0.1677], ["C", 1.0, 0.5, 0.1815], ["C", 0.1667, 0.8333, 0.1815], ["C", 0.0, 0.0, 0.1815], ["C", 0.1667, 0.3333, 0.1815], ["C", 0.3333, 0.6667, 0.1815], ["C", 0.3333, 0.1667, 0.1815], ["C", 0.5, 0.5, 0.1815], ["C", 0.6667, 0.8333, 0.1815], ["C", 0.5, 1.0, 0.1815], ["C", 0.6667, 0.3333, 0.1815], ["C", 0.8333, 0.6667, 0.1815], ["C", 0.8333, 0.1667, 0.1815], ["Si", 1.0, 0.5, 0.2236], ["Si", 0.1667, 0.8333, 0.2236], ["Si", 0.0, 0.0, 0.2236], ["Si", 0.1667, 0.3333, 0.2236], ["Si", 0.3333, 0.6667, 0.2236], ["Si", 0.3333, 0.1667, 0.2236], ["Si", 0.5, 0.5, 0.2236], ["Si", 0.6667, 0.8333, 0.2236], ["Si", 0.5, 1.0, 0.2236], ["Si", 0.6667, 0.3333, 0.2236], ["Si", 0.8333, 0.6667, 0.2236], ["Si", 0.8333, 0.1667, 0.2236], ["C", 0.1667, 0.6667, 0.2376], ["C", 0.3333, 0.0, 0.2376], ["C", 0.1667, 0.1667, 0.2376], ["C", 0.3333, 0.5, 0.2376], ["C", 0.5, 0.8333, 0.2376], ["C", 0.5, 0.3333, 0.2376], ["C", 0.6667, 0.6667, 0.2376], ["C", 0.8333, 0.0, 0.2376], ["C", 0.6667, 0.1667, 0.2376], ["C", 0.8333, 0.5, 0.2376], ["C", 0.0, 0.8333, 0.2376], ["C", 0.0, 0.3333, 0.2376], ["H", 0.1667, 0.6667, 0.2613], ["H", 0.3333, 0.0, 0.2613], ["H", 0.1667, 0.1667, 0.2613], ["H", 0.3333, 0.5, 0.2613], ["H", 0.5, 0.8333, 0.2613], ["H", 0.5, 0.3333, 0.2613], ["H", 0.6667, 0.6667, 0.2613], ["H", 0.8333, 0.0, 0.2613], ["H", 0.6667, 0.1667, 0.2613], ["H", 0.8333, 0.5, 0.2613], ["H", 0.0, 0.8333, 0.2613], ["H", 0.0, 0.3333, 0.2613], ["O", 0.3185, 0.6485, 0.745], ["Ti", 0.2085, 0.9017, 0.8782], ["Ti", 0.3297, 0.8149, 0.6664], ["O", 0.9942, 0.3985, 0.9121], ["Ti", 0.3363, 0.6966, 0.8437], ["O", 0.1354, 0.7956, 0.7569], ["O", 0.3401, 0.1663, 0.9633], ["O", 0.3291, 0.6767, 0.6436], ["O", 0.9522, 0.7829, 0.693], ["O", 0.3449, 0.0021, 0.9166], ["O", 0.3315, 0.8428, 0.862], ["O", 0.6193, 0.7067, 0.724], ["O", 0.935, 0.6025, 0.8038], ["O", 0.8728, 0.4499, 0.8563], ["O", 0.3222, 0.1906, 0.6452], ["Ti", 0.8802, 0.622, 0.8405], ["O", 0.1565, 0.8112, 0.6454], ["O", 0.8476, 0.4883, 0.6952], ["Ti", 0.3485, 0.8335, 0.9354], ["O", 0.7181, 0.973, 0.8076], ["O", 0.8946, 0.2509, 0.8094], ["O", 0.0463, 0.1077, 0.8246], ["O", 0.777, 0.906, 0.8556], ["Ti", 0.6956, 0.0153, 0.9394], ["Ti", 0.9924, 0.1824, 0.6722], ["O", 0.9215, 0.1368, 0.7571], ["O", 0.4435, 0.3154, 0.6985], ["Ti", 0.6404, 0.6068, 0.7541], ["Ti", 0.5006, 0.7874, 0.7288], ["Ti", 0.337, 0.341, 0.6707], ["O", 0.5799, 0.9404, 0.7515], ["O", 0.0692, 0.8724, 0.9058], ["Ga", 0.9811, 0.7786, 0.7331], ["O", 0.252, 0.724, 0.8064], ["O", 0.2593, 0.0703, 0.8611], ["Ti", 0.3175, 0.3434, 0.9343], ["O", 0.8256, 0.1615, 0.9641], ["Ti", 0.492, 0.2002, 0.7194], ["O", 0.5192, 0.8592, 0.9157], ["Ti", 0.3141, 0.5544, 0.7803], ["O", 0.3286, 0.6818, 0.9634], ["Ti", 0.8265, 0.357, 0.8971], ["O", 0.4439, 0.136, 0.7615], ["O", 0.6732, 0.8648, 0.9641], ["O", 0.6784, 0.3275, 0.6445], ["Ti", 0.1565, 0.4992, 0.7129], ["O", 0.6548, 0.2145, 0.7016], ["Ti", 0.9842, 0.338, 0.7692], ["O", 0.5176, 0.7306, 0.8594], ["Ti", 0.6477, 0.8173, 0.8924], ["O", 0.8046, 0.6461, 0.9626], ["O", 0.6909, 0.8279, 0.6453], ["Ti", 0.0851, 0.1586, 0.7362], ["O", 0.1798, 0.5283, 0.8541], ["O", 0.1495, 0.3107, 0.6445], ["O", 0.1829, 0.3538, 0.9634], ["O", 0.8654, 0.0051, 0.6918], ["Ga", 0.435, 0.307, 0.7745], ["O", 0.4456, 0.6668, 0.809], ["O", 0.8242, 0.6217, 0.747], ["O", 0.5086, 0.0111, 0.9628], ["Ti", 0.671, 0.5393, 0.9338], ["Ti", 0.1559, 0.5124, 0.9346], ["O", 0.8375, 0.1819, 0.6456], ["Ti", 0.8473, 0.8595, 0.6685], ["O", 0.0302, 0.5085, 0.9644], ["O", 0.6927, 0.727, 0.7849], ["O", 0.7734, 0.2653, 0.7626], ["O", 0.2837, 0.4816, 0.6926], ["Ti", 0.9876, 0.6467, 0.6716], ["O", 0.3802, 0.2789, 0.8135], ["Ti", 0.6511, 0.7659, 0.8236], ["O", 0.2078, 0.9768, 0.7983], ["Ti", 0.0016, 0.3916, 0.839], ["O", 0.6662, 0.1862, 0.9139], ["O", 0.1369, 0.4422, 0.7986], ["O", 0.4625, 0.9741, 0.6445], ["O", 0.4998, 0.4924, 0.9623], ["O", 0.02, 0.994, 0.9634], ["Ga", 0.8, 0.4323, 0.7401], ["O", 0.9879, 0.0021, 0.644], ["O", 0.2478, 0.1937, 0.7566], ["O", 0.4556, 0.8429, 0.6956], ["Ti", 0.513, 0.1914, 0.9347], ["O", 0.1472, 0.3659, 0.7446], ["Ti", 0.2469, 0.0061, 0.7528], ["O", 0.1962, 0.1699, 0.9181], ["O", 0.6602, 0.6703, 0.9098], ["O", 0.9755, 0.501, 0.6444], ["O", 0.1421, 0.1959, 0.6963], ["O", 0.0442, 0.9676, 0.7419], ["Ti", 0.7924, 0.3164, 0.6737], ["O", 0.0604, 0.7839, 0.845], ["O", 0.4716, 0.4824, 0.6455], ["O", 0.2097, 0.6905, 0.9148], ["Ti", 0.2236, 0.1173, 0.8248], ["O", 0.9975, 0.4866, 0.7451], ["O", 0.7889, 0.9879, 0.9098], ["Ti", 0.1532, 0.9986, 0.9364], ["O", 0.6011, 0.3934, 0.7474], ["O", 0.6448, 0.3224, 0.9635], ["Ga", 0.7305, 0.0748, 0.7724], ["O", 0.3201, 0.0258, 0.7148], ["O", 0.4964, 0.339, 0.9187], ["Ti", 0.8739, 0.0838, 0.8355], ["O", 0.1493, 0.6643, 0.6922], ["O", 0.4396, 0.4874, 0.7684], ["O", 0.2902, 0.4714, 0.9149], ["O", 0.9773, 0.3259, 0.6924], ["O", 0.9245, 0.2352, 0.8633], ["O", 0.8504, 0.6834, 0.6445], ["Ti", 0.12, 0.7693, 0.7999], ["O", 0.1931, 0.8561, 0.9629], ["O", 0.7853, 0.489, 0.9103], ["O", 0.7279, 0.6506, 0.8378]]}, "structure_after_r2scan": {"lattice_angstrom": [[9.228, 5.328, 0.0], [-9.228, 5.328, 0.0], [0.0, 0.0, 45.049]], "sites_fractional": [["Si", 0.9953, 0.4985, 0.6079], ["Si", 0.1633, 0.8299, 0.6086], ["Si", 0.9988, 0.9999, 0.6069], ["Si", 0.1622, 0.3291, 0.6081], ["Si", 0.3312, 0.6647, 0.6074], ["Si", 0.3302, 0.1679, 0.6093], ["Si", 0.4953, 0.4959, 0.6092], ["Si", 0.6677, 0.8304, 0.6091], ["Si", 0.4932, 0.9952, 0.6088], ["Si", 0.6654, 0.3312, 0.6083], ["Si", 0.8324, 0.6653, 0.6083], ["Si", 0.8304, 0.1663, 0.6087], ["C", 0.1637, 0.6643, 0.5942], ["C", 0.3288, 0.9992, 0.5952], ["C", 0.1644, 0.1652, 0.5938], ["C", 0.3297, 0.497, 0.5948], ["C", 0.5006, 0.8317, 0.5949], ["C", 0.499, 0.3317, 0.595], ["C", 0.6638, 0.6628, 0.5952], ["C", 0.8312, 0.9999, 0.5947], ["C", 0.6625, 0.1625, 0.5951], ["C", 0.8304, 0.4989, 0.594], ["C", 0.9987, 0.8326, 0.5944], ["C", 0.9971, 0.3324, 0.5947], ["Si", 0.1658, 0.6661, 0.5524], ["Si", 0.3322, 0.0, 0.5529], ["Si", 0.1664, 0.1662, 0.5522], ["Si", 0.3326, 0.4993, 0.5526], ["Si", 0.5007, 0.8332, 0.5527], ["Si", 0.5, 0.3331, 0.5529], ["Si", 0.6658, 0.6654, 0.5529], ["Si", 0.8326, 0.0001, 0.5526], ["Si", 0.6657, 0.1655, 0.5528], ["Si", 0.8326, 0.4999, 0.5524], ["Si", 0.0002, 0.8333, 0.5524], ["Si", 0.9996, 0.3333, 0.5526], ["C", 0.1667, 0.5, 0.5386], ["C", 0.3333, 0.8333, 0.5386], ["C", 0.1667, 1.0, 0.5386], ["C", 0.3333, 0.3333, 0.5386], ["C", 0.5, 0.6667, 0.5386], ["C", 0.5, 0.1667, 0.5386], ["C", 0.6667, 0.5, 0.5386], ["C", 0.8333, 0.8333, 0.5386], ["C", 0.6667, 1.0, 0.5386], ["C", 0.8333, 0.3333, 0.5386], ["C", 0.0, 0.6667, 0.5386], ["C", 0.0, 0.1667, 0.5386], ["Si", 0.1667, 0.5, 0.4965], ["Si", 0.3333, 0.8333, 0.4965], ["Si", 0.1667, 1.0, 0.4965], ["Si", 0.3333, 0.3333, 0.4965], ["Si", 0.5, 0.6667, 0.4965], ["Si", 0.5, 0.1667, 0.4965], ["Si", 0.6667, 0.5, 0.4965], ["Si", 0.8333, 0.8333, 0.4965], ["Si", 0.6667, 1.0, 0.4965], ["Si", 0.8333, 0.3333, 0.4965], ["Si", 0.0, 0.6667, 0.4965], ["Si", 0.0, 0.1667, 0.4965], ["C", 0.1667, 0.6667, 0.4825], ["C", 0.3333, 0.0, 0.4825], ["C", 0.1667, 0.1667, 0.4825], ["C", 0.3333, 0.5, 0.4825], ["C", 0.5, 0.8333, 0.4825], ["C", 0.5, 0.3333, 0.4825], ["C", 0.6667, 0.6667, 0.4825], ["C", 0.8333, 0.0, 0.4825], ["C", 0.6667, 0.1667, 0.4825], ["C", 0.8333, 0.5, 0.4825], ["C", 0.0, 0.8333, 0.4825], ["C", 0.0, 0.3333, 0.4825], ["Si", 0.1667, 0.6667, 0.4406], ["Si", 0.3333, 0.0, 0.4406], ["Si", 0.1667, 0.1667, 0.4406], ["Si", 0.3333, 0.5, 0.4406], ["Si", 0.5, 0.8333, 0.4406], ["Si", 0.5, 0.3333, 0.4406], ["Si", 0.6667, 0.6667, 0.4406], ["Si", 0.8333, 0.0, 0.4406], ["Si", 0.6667, 0.1667, 0.4406], ["Si", 0.8333, 0.5, 0.4406], ["Si", 0.0, 0.8333, 0.4406], ["Si", 0.0, 0.3333, 0.4406], ["C", 1.0, 0.5, 0.4268], ["C", 0.1667, 0.8333, 0.4268], ["C", 0.0, 0.0, 0.4268], ["C", 0.1667, 0.3333, 0.4268], ["C", 0.3333, 0.6667, 0.4268], ["C", 0.3333, 0.1667, 0.4268], ["C", 0.5, 0.5, 0.4268], ["C", 0.6667, 0.8333, 0.4268], ["C", 0.5, 1.0, 0.4268], ["C", 0.6667, 0.3333, 0.4268], ["C", 0.8333, 0.6667, 0.4268], ["C", 0.8333, 0.1667, 0.4268], ["Si", 1.0, 0.5, 0.3848], ["Si", 0.1667, 0.8333, 0.3848], ["Si", 0.0, 0.0, 0.3848], ["Si", 0.1667, 0.3333, 0.3848], ["Si", 0.3333, 0.6667, 0.3848], ["Si", 0.3333, 0.1667, 0.3848], ["Si", 0.5, 0.5, 0.3848], ["Si", 0.6667, 0.8333, 0.3848], ["Si", 0.5, 1.0, 0.3848], ["Si", 0.6667, 0.3333, 0.3848], ["Si", 0.8333, 0.6667, 0.3848], ["Si", 0.8333, 0.1667, 0.3848], ["C", 0.1667, 0.6667, 0.3708], ["C", 0.3333, 0.0, 0.3708], ["C", 0.1667, 0.1667, 0.3708], ["C", 0.3333, 0.5, 0.3708], ["C", 0.5, 0.8333, 0.3708], ["C", 0.5, 0.3333, 0.3708], ["C", 0.6667, 0.6667, 0.3708], ["C", 0.8333, 0.0, 0.3708], ["C", 0.6667, 0.1667, 0.3708], ["C", 0.8333, 0.5, 0.3708], ["C", 0.0, 0.8333, 0.3708], ["C", 0.0, 0.3333, 0.3708], ["H", 0.1667, 0.6667, 0.347], ["H", 0.3333, 0.0, 0.347], ["H", 0.1667, 0.1667, 0.347], ["H", 0.3333, 0.5, 0.347], ["H", 0.5, 0.8333, 0.347], ["H", 0.5, 0.3333, 0.347], ["H", 0.6667, 0.6667, 0.347], ["H", 0.8333, 0.0, 0.347], ["H", 0.6667, 0.1667, 0.347], ["H", 0.8333, 0.5, 0.347], ["H", 0.0, 0.8333, 0.347], ["H", 0.0, 0.3333, 0.347], ["Si", 0.0055, 0.5021, 1.0], ["Si", 0.1715, 0.8359, 0.9993], ["Si", 0.0036, 0.9992, 0.9994], ["Si", 0.1691, 0.3362, 0.9999], ["Si", 0.3351, 0.6704, 0.0004], ["Si", 0.3366, 0.1676, 0.0004], ["Si", 0.501, 0.501, 0.9994], ["Si", 0.6698, 0.8388, 0.0001], ["Si", 0.5035, 0.0034, 0.0004], ["Si", 0.6661, 0.3326, 0.0001], ["Si", 0.831, 0.6646, 0.9991], ["Si", 0.8361, 0.1683, 0.0003], ["C", 0.1692, 0.6699, 0.0142], ["C", 0.3364, 0.002, 0.0141], ["C", 0.1692, 0.1684, 0.0132], ["C", 0.3358, 0.503, 0.0135], ["C", 0.5018, 0.8361, 0.0139], ["C", 0.5012, 0.3352, 0.0141], ["C", 0.6668, 0.6688, 0.0132], ["C", 0.8384, 0.0022, 0.0139], ["C", 0.6689, 0.1684, 0.0141], ["C", 0.835, 0.4997, 0.0128], ["C", 0.0009, 0.831, 0.0129], ["C", 0.0023, 0.3341, 0.0139], ["Si", 0.167, 0.6675, 0.0558], ["Si", 0.3339, 0.0002, 0.0559], ["Si", 0.1669, 0.167, 0.0555], ["Si", 0.3339, 0.5006, 0.0556], ["Si", 0.5, 0.8337, 0.0558], ["Si", 0.4999, 0.3335, 0.0559], ["Si", 0.6664, 0.667, 0.0555], ["Si", 0.8346, 0.0003, 0.0557], ["Si", 0.6668, 0.1669, 0.0559], ["Si", 0.8337, 0.4998, 0.0554], ["Si", 0.9999, 0.8323, 0.0553], ["Si", 0.0003, 0.3332, 0.0558], ["C", 0.1667, 0.5, 0.0697], ["C", 0.3333, 0.8333, 0.0697], ["C", 0.1667, 1.0, 0.0697], ["C", 0.3333, 0.3333, 0.0697], ["C", 0.5, 0.6667, 0.0697], ["C", 0.5, 0.1667, 0.0697], ["C", 0.6667, 0.5, 0.0697], ["C", 0.8333, 0.8333, 0.0697], ["C", 0.6667, 1.0, 0.0697], ["C", 0.8333, 0.3333, 0.0697], ["C", 0.0, 0.6667, 0.0697], ["C", 0.0, 0.1667, 0.0697], ["Si", 0.1667, 0.5, 0.1118], ["Si", 0.3333, 0.8333, 0.1118], ["Si", 0.1667, 1.0, 0.1118], ["Si", 0.3333, 0.3333, 0.1118], ["Si", 0.5, 0.6667, 0.1118], ["Si", 0.5, 0.1667, 0.1118], ["Si", 0.6667, 0.5, 0.1118], ["Si", 0.8333, 0.8333, 0.1118], ["Si", 0.6667, 1.0, 0.1118], ["Si", 0.8333, 0.3333, 0.1118], ["Si", 0.0, 0.6667, 0.1118], ["Si", 0.0, 0.1667, 0.1118], ["C", 0.1667, 0.6667, 0.1258], ["C", 0.3333, 0.0, 0.1258], ["C", 0.1667, 0.1667, 0.1258], ["C", 0.3333, 0.5, 0.1258], ["C", 0.5, 0.8333, 0.1258], ["C", 0.5, 0.3333, 0.1258], ["C", 0.6667, 0.6667, 0.1258], ["C", 0.8333, 0.0, 0.1258], ["C", 0.6667, 0.1667, 0.1258], ["C", 0.8333, 0.5, 0.1258], ["C", 0.0, 0.8333, 0.1258], ["C", 0.0, 0.3333, 0.1258], ["Si", 0.1667, 0.6667, 0.1677], ["Si", 0.3333, 0.0, 0.1677], ["Si", 0.1667, 0.1667, 0.1677], ["Si", 0.3333, 0.5, 0.1677], ["Si", 0.5, 0.8333, 0.1677], ["Si", 0.5, 0.3333, 0.1677], ["Si", 0.6667, 0.6667, 0.1677], ["Si", 0.8333, 0.0, 0.1677], ["Si", 0.6667, 0.1667, 0.1677], ["Si", 0.8333, 0.5, 0.1677], ["Si", 0.0, 0.8333, 0.1677], ["Si", 0.0, 0.3333, 0.1677], ["C", 1.0, 0.5, 0.1815], ["C", 0.1667, 0.8333, 0.1815], ["C", 0.0, 0.0, 0.1815], ["C", 0.1667, 0.3333, 0.1815], ["C", 0.3333, 0.6667, 0.1815], ["C", 0.3333, 0.1667, 0.1815], ["C", 0.5, 0.5, 0.1815], ["C", 0.6667, 0.8333, 0.1815], ["C", 0.5, 1.0, 0.1815], ["C", 0.6667, 0.3333, 0.1815], ["C", 0.8333, 0.6667, 0.1815], ["C", 0.8333, 0.1667, 0.1815], ["Si", 1.0, 0.5, 0.2236], ["Si", 0.1667, 0.8333, 0.2236], ["Si", 0.0, 0.0, 0.2236], ["Si", 0.1667, 0.3333, 0.2236], ["Si", 0.3333, 0.6667, 0.2236], ["Si", 0.3333, 0.1667, 0.2236], ["Si", 0.5, 0.5, 0.2236], ["Si", 0.6667, 0.8333, 0.2236], ["Si", 0.5, 1.0, 0.2236], ["Si", 0.6667, 0.3333, 0.2236], ["Si", 0.8333, 0.6667, 0.2236], ["Si", 0.8333, 0.1667, 0.2236], ["C", 0.1667, 0.6667, 0.2376], ["C", 0.3333, 0.0, 0.2376], ["C", 0.1667, 0.1667, 0.2376], ["C", 0.3333, 0.5, 0.2376], ["C", 0.5, 0.8333, 0.2376], ["C", 0.5, 0.3333, 0.2376], ["C", 0.6667, 0.6667, 0.2376], ["C", 0.8333, 0.0, 0.2376], ["C", 0.6667, 0.1667, 0.2376], ["C", 0.8333, 0.5, 0.2376], ["C", 0.0, 0.8333, 0.2376], ["C", 0.0, 0.3333, 0.2376], ["H", 0.1667, 0.6667, 0.2613], ["H", 0.3333, 0.0, 0.2613], ["H", 0.1667, 0.1667, 0.2613], ["H", 0.3333, 0.5, 0.2613], ["H", 0.5, 0.8333, 0.2613], ["H", 0.5, 0.3333, 0.2613], ["H", 0.6667, 0.6667, 0.2613], ["H", 0.8333, 0.0, 0.2613], ["H", 0.6667, 0.1667, 0.2613], ["H", 0.8333, 0.5, 0.2613], ["H", 0.0, 0.8333, 0.2613], ["H", 0.0, 0.3333, 0.2613], ["O", 0.3327, 0.6505, 0.7448], ["Ti", 0.2194, 0.9069, 0.8792], ["Ti", 0.3338, 0.8146, 0.6663], ["O", 0.9927, 0.3937, 0.9122], ["Ti", 0.3441, 0.6969, 0.8434], ["O", 0.1453, 0.7973, 0.757], ["O", 0.3405, 0.1638, 0.9634], ["O", 0.3311, 0.6758, 0.6437], ["O", 0.9579, 0.7835, 0.6931], ["O", 0.3474, 0.0005, 0.9167], ["O", 0.3329, 0.8357, 0.8633], ["O", 0.6304, 0.7074, 0.7234], ["O", 0.9455, 0.602, 0.8045], ["O", 0.8815, 0.448, 0.8572], ["O", 0.3247, 0.1874, 0.6451], ["Ti", 0.8909, 0.6226, 0.841], ["O", 0.1586, 0.8096, 0.6455], ["O", 0.8555, 0.4879, 0.6955], ["Ti", 0.3487, 0.8284, 0.936], ["O", 0.7329, 0.9731, 0.8069], ["O", 0.9075, 0.2529, 0.8097], ["O", 0.062, 0.1074, 0.8234], ["O", 0.7882, 0.9067, 0.8553], ["Ti", 0.6949, 0.0125, 0.9403], ["Ti", 0.9976, 0.1804, 0.6721], ["O", 0.9364, 0.1394, 0.7576], ["O", 0.4498, 0.3135, 0.6981], ["Ti", 0.654, 0.6086, 0.7534], ["Ti", 0.5124, 0.7889, 0.7282], ["Ti", 0.3418, 0.3375, 0.6699], ["O", 0.5927, 0.9423, 0.7509], ["O", 0.0746, 0.8727, 0.9054], ["Ga", 0.9928, 0.7823, 0.733], ["O", 0.2621, 0.7289, 0.8072], ["O", 0.2768, 0.0757, 0.8611], ["Ti", 0.3178, 0.3412, 0.9346], ["O", 0.8252, 0.1602, 0.9641], ["Ti", 0.5019, 0.1997, 0.7181], ["O", 0.5192, 0.8553, 0.9157], ["Ti", 0.3276, 0.5509, 0.7793], ["O", 0.3303, 0.6797, 0.9636], ["Ti", 0.8256, 0.3599, 0.8982], ["O", 0.4574, 0.1367, 0.7607], ["O", 0.6728, 0.8629, 0.9643], ["O", 0.6813, 0.3271, 0.6445], ["Ti", 0.1655, 0.5011, 0.7124], ["O", 0.6634, 0.2116, 0.7006], ["Ti", 0.9977, 0.3394, 0.7696], ["O", 0.5281, 0.7367, 0.8583], ["Ti", 0.6518, 0.8189, 0.8927], ["O", 0.8038, 0.6461, 0.963], ["O", 0.6938, 0.8285, 0.6453], ["Ti", 0.1008, 0.1635, 0.7363], ["O", 0.1903, 0.5275, 0.8543], ["O", 0.1538, 0.3102, 0.6445], ["O", 0.1819, 0.3519, 0.9634], ["O", 0.8697, 0.0034, 0.6917], ["Ga", 0.4524, 0.3071, 0.774], ["O", 0.4548, 0.6647, 0.8083], ["O", 0.8382, 0.624, 0.7473], ["O", 0.5101, 0.0094, 0.9629], ["Ti", 0.6697, 0.5394, 0.9349], ["Ti", 0.1541, 0.5067, 0.9354], ["O", 0.8412, 0.1813, 0.6457], ["Ti", 0.849, 0.8574, 0.6682], ["O", 0.0293, 0.5065, 0.9645], ["O", 0.7021, 0.7262, 0.7843], ["O", 0.7873, 0.2666, 0.7625], ["O", 0.2898, 0.4803, 0.6922], ["Ti", 0.9924, 0.648, 0.6713], ["O", 0.3979, 0.2796, 0.8129], ["Ti", 0.6619, 0.7681, 0.8234], ["O", 0.2243, 0.9795, 0.7984], ["Ti", 0.0114, 0.39, 0.84], ["O", 0.6655, 0.1871, 0.9137], ["O", 0.1516, 0.4438, 0.7983], ["O", 0.4653, 0.9737, 0.6446], ["O", 0.4989, 0.4906, 0.9625], ["O", 0.0206, 0.9916, 0.9634], ["Ga", 0.8137, 0.4343, 0.7395], ["O", 0.9905, 0.0015, 0.644], ["O", 0.2642, 0.1957, 0.7561], ["O", 0.4612, 0.8391, 0.6951], ["Ti", 0.5143, 0.1917, 0.9353], ["O", 0.1613, 0.3688, 0.7446], ["Ti", 0.26, 0.0068, 0.7525], ["O", 0.1977, 0.1668, 0.9184], ["O", 0.6597, 0.6704, 0.9104], ["O", 0.9774, 0.4986, 0.6445], ["O", 0.1494, 0.1946, 0.6962], ["O", 0.0586, 0.9713, 0.7419], ["Ti", 0.8001, 0.3173, 0.6724], ["O", 0.0681, 0.787, 0.8447], ["O", 0.475, 0.481, 0.6454], ["O", 0.2089, 0.6856, 0.9156], ["Ti", 0.2409, 0.1199, 0.8248], ["O", 0.0101, 0.4869, 0.7451], ["O", 0.789, 0.9886, 0.9099], ["Ti", 0.1545, 0.996, 0.9371], ["O", 0.6156, 0.3938, 0.7464], ["O", 0.6458, 0.3225, 0.9637], ["Ga", 0.7438, 0.0753, 0.7719], ["O", 0.3311, 0.0227, 0.7144], ["O", 0.4965, 0.3384, 0.919], ["Ti", 0.8901, 0.0827, 0.835], ["O", 0.1547, 0.6653, 0.6923], ["O", 0.4546, 0.4855, 0.7678], ["O", 0.2915, 0.4695, 0.9151], ["O", 0.9855, 0.3255, 0.6922], ["O", 0.9442, 0.2321, 0.8628], ["O", 0.8525, 0.6816, 0.6447], ["Ti", 0.1292, 0.7716, 0.8004], ["O", 0.1942, 0.8541, 0.9629], ["O", 0.7871, 0.4923, 0.9113], ["O", 0.7399, 0.6524, 0.8376]]}, "definitions": "The barrier for holes is the channel's valence edge less the insulator's, and that for electrons is the insulator's conduction edge less the channel's. By our own rule, the glass's valence edge passes over one filled level for every 20 anions, which in oxides usually puts it 0.2 to 0.7 eV under the highest, and with nitrogen can put it further. Its conduction edge passes over up to as many empty levels that are spread over fewer than ten atoms.", "run_times": ["r²SCAN and HSE06 on the channel's crystal (8 atoms): 8 s on 16 vCPUs (Intel Xeon).", "melt, quench and vibrations of the glass with PET-MAD, 6 runs (106 atoms): 951 to 2,328 s each on 4 vCPUs (AMD EPYC, Intel Xeon).", "r²SCAN relaxation of the glass in the DFT code, 6 runs (106 atoms): 289 to 1,192 s each on 16 vCPUs (AMD EPYC, Intel Xeon).", "levels of the glass in the DFT code, once with HSE06 and twice with dielectric-dependent PBE0, 6 runs (106 atoms): 273 to 682 s each on 16 vCPUs (AMD EPYC, Intel Xeon).", "melt and quench of the insulator on the channel with PET-MAD, 10 runs (283 atoms): 1,093 to 3,606 s each on 16 vCPUs (AMD EPYC).", "r²SCAN relaxation of the stack in the DFT code, 10 runs (379 atoms): 223 to 860 s each on 16 vCPUs (Intel Xeon)."]}